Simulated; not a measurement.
{"material": "amorphous Si₀.₆Er₀.₄O₁.₈ on monolayer MoS₂", "family": "amorphous insulators on monolayer channels", "design": {"channel": "MoS2", "host": "Si", "guest": "Er", "share": 0.4, "nitrogen": 0}, "what": "one periodic stack of amorphous Si₀.₆Er₀.₄O₁.₈ and monolayer MoS₂, with two interfaces", "formula": "Er18Mo12H8O85S24Si27", "method": "A stack is periodic, with one perfect trigonal prismatic sheet of 12 formula units between the two faces of a film of the insulator. The film was melted and quenched alone by the learned potential PET-MAD, with every mass set to 25 u, and four hydrogens on each face, which extra anions balance (two H₂O in an oxide). Restraints kept it within 21 Å, the anions apart, and each hydrogen on an anion near its face. That potential, with D3's dispersion, laid the sheet on the film and set the stack's height. Then r²SCAN+rVV10 relaxed its atoms for up to about eight steps at Γ, and r²SCAN at one other k-point lined up the sheet and the film's middle by the potentials at their atoms. The insulator's edges are medians over 6 cells of the glass alone, which PET-MAD quenched and r²SCAN relaxed. They are from PBE0 with 1/ε∞ of exact exchange, in one snapshot of PET-MAD's zero-point and 300 K vibrations. The sheet is cut from the 2H crystal, as r²SCAN+rVV10 relaxes that. Its edges are the free sheet's in HSE06, each moved as spin–orbit coupling moves r²SCAN's. The code is our DFT code, but for the crystal, the spin–orbit shifts and the glass's ε∞, which are VASP's.", "check_against_measurements": {"summary": "This method failed its check, against 20 barriers for holes by photoemission on MoS₂ and WS₂ of one or more layers. A change of insulator was 1.31 eV off (root mean square), where 0.5 was allowed and predicting no change gives 1.28. The values were 1.0 eV off, and the worst, one each of TiO₂ and ZnO, 2.5 eV. Three changes of channel on silica were 0.95 eV off, against 0.57. Six conduction edges by internal photoemission were from 0.4 eV too low to 1.4 eV too high. These figures are from before hydrogen was tethered to the anions in the melt. The channel's gap, which the barrier for electrons subtracts, is unchecked, as are the density, the permittivity and the bonds.", "properties": {}}, "known_limit": "Where our DFT code holds a lanthanide's 4f shell in the core, it uses pslibrary's PAW files with an added f projector. That projector was set by agreement with VASP, so a repeat in VASP isn't wholly independent.", "caveats": ["The barriers rest on the dipoles of the film's faces, which the potential and the assumed amount of hydrogen set, and the standard errors leave that out. The potential feels no long-range field, and nothing keeps a film unpolarised. So a stack's barriers are for the film's middle, between faces whose own can differ by 2 eV. An insulator that is grown on a sheet may meet it quite differently, and its screening of the sheet's gap isn't included.", "A stack has a gap if r²SCAN gives it over 0.3 eV at its one k-point. The others are averaged in, and the mean is unsound if they are the majority.", "The learned potential treated Er as Y. DFT has Er with its 4f shell in the core, so the edges leave out any 4f levels.", "By our own rule, a cell is partly crystallised if its cations' strongest Bragg peak is over half a perfect crystal's. Glassy ones have 0.15 to 0.4 of it, and some lie between.", "The hybrid's gaps of these glasses can miss those of real films by about 2 eV either way. Silica's is 9.9 eV against a measured 8.9 (Afanas'ev and Stesmans, 2000).", "The quick quench leaves defects in some films, such as molecules of water, or silicon with under four anions."], "against_photoemission": "This very pair wasn't compared. In the check's SiO₂ on monolayer MoS₂, the insulator's conduction edge over the channel's valence edge is 1.41 eV above one group's measured value. In the check's SiO₂ on multilayer MoS₂, the insulator's conduction edge over the channel's valence edge is 0.97 eV above one group's measured value. This design may miss by another amount.", "this_stack": {"electron_barrier_ev": 2.701, "hole_barrier_ev": 2.689, "r2scan_gap_at_one_k_point_ev": 2.134}, "mean_of_all_stacks": {"electron_barrier_ev": 2.785, "hole_barrier_ev": 2.605, "percent_with_a_gap": 100.0}, "partly_crystallised": false, "strongest_bragg_peak_of_the_cations": 0.175, "closest_pair_across_without_hydrogen": {"atoms": "S–O", "angstrom": 3.07}, "hydrogens_on_no_anion": 0, "oxygens_with_two_or_more_hydrogens": 2, "silicons_with_under_four_anions": 0, "quench_ps": 13.8, "structure_from_learned_potential": {"lattice_angstrom": [[11.0, 0.0, 0.0], [-5.5, 9.526, 0.0], [0.0, 0.0, 27.658]], "sites_fractional": [["Mo", 0.1698, 0.6606, 0.0527], ["S", 0.8364, 0.3278, 0.9972], ["S", 0.8371, 0.3289, 0.1094], ["Mo", 0.3361, 0.994, 0.0529], ["S", 0.0023, 0.6605, 0.9966], ["S", 0.0035, 0.6613, 0.1091], ["Mo", 0.1702, 0.1622, 0.0528], ["S", 0.8361, 0.8283, 0.9973], ["S", 0.8372, 0.8277, 0.1096], ["Mo", 0.3365, 0.4944, 0.053], ["S", 0.0026, 0.1612, 0.9972], ["S", 0.0042, 0.1626, 0.1094], ["Mo", 0.503, 0.827, 0.0533], ["S", 0.1696, 0.4936, 0.9967], ["S", 0.1699, 0.4947, 0.1091], ["Mo", 0.5032, 0.329, 0.0534], ["S", 0.1696, 0.9945, 0.9966], ["S", 0.1689, 0.9944, 0.1083], ["Mo", 0.6701, 0.6611, 0.0534], ["S", 0.3372, 0.3286, 0.9967], ["S", 0.3364, 0.329, 0.1092], ["Mo", 0.8369, 0.9943, 0.0538], ["S", 0.5038, 0.6611, 0.9971], ["S", 0.5026, 0.6606, 0.1094], ["Mo", 0.6698, 0.1615, 0.0536], ["S", 0.3372, 0.8279, 0.9967], ["S", 0.3365, 0.8274, 0.1088], ["Mo", 0.8363, 0.4944, 0.0531], ["S", 0.5029, 0.1624, 0.9975], ["S", 0.5019, 0.1611, 0.1094], ["Mo", 0.0024, 0.827, 0.0528], ["S", 0.6701, 0.495, 0.9972], ["S", 0.6705, 0.4948, 0.1096], ["Mo", 0.0033, 0.3281, 0.0532], ["S", 0.6703, 0.994, 0.9981], ["S", 0.6692, 0.9945, 0.1098], ["Si", 0.603, 0.6853, 0.6286], ["O", 0.2172, 0.656, 0.7689], ["O", 0.8911, 0.2875, 0.6495], ["Er", 0.5988, 0.931, 0.548], ["O", 0.6378, 0.6819, 0.5711], ["Si", 0.3403, 0.2361, 0.7391], ["O", 0.9926, 0.9516, 0.426], ["O", 0.302, 0.9581, 0.2958], ["Si", 0.8593, 0.9652, 0.7203], ["O", 0.8096, 0.3421, 0.7328], ["Si", 0.792, 0.73, 0.5469], ["O", 0.6684, 0.5827, 0.3944], ["O", 0.0965, 0.6226, 0.5682], ["Er", 0.8771, 0.0694, 0.4424], ["Si", 0.609, 0.1396, 0.8458], ["O", 0.0278, 0.0159, 0.8445], ["O", 0.5283, 0.0218, 0.493], ["O", 0.2388, 0.8819, 0.2025], ["O", 0.7653, 0.2237, 0.824], ["Si", 0.6164, 0.6222, 0.8438], ["O", 0.5746, 0.2731, 0.8469], ["Si", 0.9152, 0.432, 0.4591], ["O", 0.0421, 0.1192, 0.5036], ["Si", 0.3121, 0.1801, 0.5741], ["O", 0.2775, 0.1497, 0.2087], ["Si", 0.2569, 0.6729, 0.5849], ["Si", 0.4876, 0.1406, 0.6584], ["Er", 0.0629, 0.2043, 0.6694], ["Er", 0.7648, 0.4254, 0.7939], ["O", 0.5076, 0.4671, 0.8672], ["Er", 0.2809, 0.5567, 0.6978], ["Er", 0.0063, 0.5705, 0.3275], ["O", 0.7195, 0.5929, 0.8096], ["O", 0.1419, 0.2848, 0.819], ["Si", 0.7679, 0.2606, 0.61], ["O", 0.1887, 0.7525, 0.4486], ["Er", 0.6636, 0.6519, 0.3155], ["Er", 0.3451, 0.1782, 0.2799], ["O", 0.334, 0.0374, 0.424], ["O", 0.2652, 0.6768, 0.6424], ["O", 0.8279, 0.3205, 0.3072], ["O", 0.7055, 0.8925, 0.3946], ["O", 0.9518, 0.1245, 0.7403], ["Si", 0.0087, 0.8861, 0.3216], ["O", 0.869, 0.6538, 0.5745], ["Si", 0.1632, 0.1516, 0.8239], ["O", 0.9624, 0.6618, 0.7593], ["O", 0.0463, 0.8558, 0.2672], ["O", 0.4463, 0.552, 0.6389], ["Si", 0.6978, 0.3592, 0.3073], ["Er", 0.599, 0.7205, 0.4452], ["O", 0.1411, 0.0918, 0.5871], ["Er", 0.6002, 0.1512, 0.4312], ["Er", 0.3093, 0.9292, 0.502], ["Er", 0.2951, 0.876, 0.3699], ["Er", 0.428, 0.797, 0.7965], ["O", 0.3297, 0.1419, 0.5198], ["O", 0.0619, 0.4077, 0.7153], ["O", 0.1142, 0.0563, 0.3302], ["O", 0.9496, 0.9653, 0.6728], ["O", 0.3595, 0.8233, 0.5599], ["O", 0.1481, 0.6852, 0.273], ["O", 0.5019, 0.001, 0.6692], ["O", 0.275, 0.312, 0.707], ["O", 0.727, 0.0344, 0.3095], ["Er", 0.9699, 0.2916, 0.7882], ["Si", 0.1861, 0.8408, 0.2577], ["O", 0.6337, 0.3273, 0.3633], ["O", 0.8098, 0.9885, 0.9], ["Si", 0.9259, 0.4118, 0.6907], ["O", 0.2842, 0.3122, 0.3193], ["Si", 0.2158, 0.6218, 0.4306], ["O", 0.7106, 0.68, 0.6644], ["O", 0.0462, 0.7877, 0.3586], ["Er", 0.9677, 0.7568, 0.4445], ["Si", 0.6829, 0.4462, 0.4075], ["Si", 0.3237, 0.4585, 0.5978], ["O", 0.5816, 0.6452, 0.2357], ["O", 0.0873, 0.9043, 0.511], ["O", 0.2138, 0.1127, 0.7714], ["O", 0.7875, 0.5295, 0.304], ["O", 0.1147, 0.769, 0.8333], ["O", 0.725, 0.1175, 0.5844], ["O", 0.4565, 0.34, 0.7803], ["O", 0.5017, 0.0073, 0.8155], ["O", 0.5203, 0.9651, 0.3724], ["O", 0.9414, 0.5522, 0.6681], ["O", 0.1841, 0.3909, 0.6289], ["O", 0.4612, 0.7732, 0.7193], ["Si", 0.5612, 0.8948, 0.6817], ["Si", 0.1327, 0.2159, 0.3431], ["O", 0.5999, 0.3499, 0.4515], ["O", 0.8179, 0.2712, 0.4707], ["O", 0.9812, 0.4902, 0.8165], ["O", 0.3829, 0.1233, 0.6134], ["Si", 0.0375, 0.0036, 0.5405], ["O", 0.5807, 0.8246, 0.631], ["O", 0.7061, 0.9044, 0.4888], ["Er", 0.2006, 0.1245, 0.4481], ["O", 0.531, 0.6928, 0.8234], ["O", 0.3639, 0.3472, 0.5761], ["O", 0.3153, 0.5703, 0.5616], ["O", 0.3036, 0.1989, 0.8586], ["O", 0.5704, 0.2828, 0.2717], ["O", 0.8839, 0.8954, 0.5626], ["Si", 0.842, 0.1865, 0.3306], ["O", 0.7138, 0.9654, 0.7069], ["O", 0.6106, 0.0894, 0.9014], ["O", 0.1953, 0.6334, 0.3723], ["O", 0.8122, 0.1822, 0.3873], ["Si", 0.6219, 0.9107, 0.3483], ["O", 0.426, 0.1787, 0.706], ["O", 0.8518, 0.8408, 0.7528], ["O", 0.0033, 0.2286, 0.3179], ["O", 0.6412, 0.2623, 0.641], ["Er", 0.9118, 0.7302, 0.6887], ["O", 0.1224, 0.2288, 0.4009], ["O", 0.8333, 0.3958, 0.5751], ["Si", 0.0794, 0.6481, 0.7944], ["O", 0.8474, 0.8371, 0.3223], ["O", 0.7719, 0.6953, 0.49], ["O", 0.8608, 0.5001, 0.4121], ["Si", 0.9316, 0.5534, 0.5577], ["O", 0.7447, 0.7349, 0.8802], ["O", 0.0773, 0.4751, 0.4481], ["O", 0.9216, 0.5477, 0.4985], ["Si", 0.4536, 0.3187, 0.8398], ["O", 0.5445, 0.7595, 0.3225], ["Er", 0.9344, 0.8026, 0.8207], ["O", 0.37, 0.6515, 0.4447], ["H", 0.5344, 0.6995, 0.2369], ["H", 0.2097, 0.1653, 0.1924], ["H", 0.2545, 0.9761, 0.1951], ["H", 0.5878, 0.6241, 0.2023], ["H", 0.7607, 0.0404, 0.8961], ["H", 0.7458, 0.8208, 0.8924], ["H", 0.8944, 0.0276, 0.8799], ["H", 0.6451, 0.1607, 0.9261]]}, "structure_after_r2scan": {"lattice_angstrom": [[11.0, 0.0, 0.0], [-5.5, 9.526, 0.0], [0.0, 0.0, 27.658]], "sites_fractional": [["Mo", 0.1764, 0.6538, 0.053], ["S", 0.8423, 0.3198, 0.9969], ["S", 0.8436, 0.3209, 0.1099], ["Mo", 0.3426, 0.9864, 0.0532], ["S", 0.0092, 0.6533, 0.9965], ["S", 0.0102, 0.6541, 0.1097], ["Mo", 0.1766, 0.1541, 0.0528], ["S", 0.8431, 0.821, 0.9968], ["S", 0.8434, 0.8202, 0.1098], ["Mo", 0.3429, 0.487, 0.0529], ["S", 0.0093, 0.1535, 0.9967], ["S", 0.0106, 0.1543, 0.1097], ["Mo", 0.5095, 0.8203, 0.0534], ["S", 0.176, 0.4868, 0.9965], ["S", 0.1766, 0.4873, 0.1095], ["Mo", 0.5096, 0.3211, 0.0534], ["S", 0.1763, 0.9868, 0.9964], ["S", 0.1755, 0.9869, 0.1089], ["Mo", 0.6767, 0.654, 0.0531], ["S", 0.3435, 0.3208, 0.9964], ["S", 0.3427, 0.321, 0.1095], ["Mo", 0.8433, 0.9872, 0.0535], ["S", 0.5102, 0.6543, 0.9966], ["S", 0.5095, 0.6531, 0.1097], ["Mo", 0.6763, 0.1538, 0.0539], ["S", 0.3435, 0.8204, 0.9965], ["S", 0.3429, 0.8198, 0.1095], ["Mo", 0.8432, 0.4872, 0.0533], ["S", 0.5097, 0.1545, 0.9975], ["S", 0.5085, 0.1535, 0.11], ["Mo", 0.0095, 0.8201, 0.053], ["S", 0.6766, 0.4873, 0.9968], ["S", 0.6765, 0.4875, 0.1098], ["Mo", 0.0097, 0.3204, 0.0532], ["S", 0.6763, 0.987, 0.9978], ["S", 0.6763, 0.9867, 0.1102], ["Si", 0.6014, 0.688, 0.6277], ["O", 0.2213, 0.6716, 0.7676], ["O", 0.8897, 0.2952, 0.6502], ["Er", 0.5947, 0.9383, 0.5471], ["O", 0.6352, 0.6793, 0.5705], ["Si", 0.3329, 0.2369, 0.7359], ["O", 0.9858, 0.948, 0.4267], ["O", 0.3034, 0.9638, 0.2993], ["Si", 0.8584, 0.9739, 0.7196], ["O", 0.8096, 0.3527, 0.7332], ["Si", 0.7901, 0.7308, 0.5465], ["O", 0.6666, 0.5837, 0.3968], ["O", 0.0954, 0.624, 0.5682], ["Er", 0.8747, 0.065, 0.4425], ["Si", 0.6134, 0.1425, 0.8416], ["O", 0.0234, 0.018, 0.8418], ["O", 0.5279, 0.0312, 0.4938], ["O", 0.2458, 0.8833, 0.2056], ["O", 0.7746, 0.2348, 0.8246], ["Si", 0.6143, 0.6218, 0.84], ["O", 0.5736, 0.2724, 0.8417], ["Si", 0.9173, 0.4361, 0.4596], ["O", 0.0366, 0.1172, 0.5028], ["Si", 0.3093, 0.1827, 0.5722], ["O", 0.2745, 0.1469, 0.2142], ["Si", 0.2576, 0.678, 0.5834], ["Si", 0.4831, 0.1412, 0.6559], ["Er", 0.0578, 0.2147, 0.6702], ["Er", 0.7732, 0.4335, 0.7954], ["O", 0.5079, 0.4661, 0.8631], ["Er", 0.2787, 0.5635, 0.6957], ["Er", 0.0077, 0.5766, 0.3301], ["O", 0.7199, 0.5957, 0.8059], ["O", 0.1411, 0.2882, 0.8168], ["Si", 0.7655, 0.2639, 0.6103], ["O", 0.1904, 0.7581, 0.4508], ["Er", 0.6663, 0.6568, 0.3205], ["Er", 0.3459, 0.1816, 0.2838], ["O", 0.3265, 0.037, 0.4247], ["O", 0.2683, 0.6846, 0.641], ["O", 0.8265, 0.3226, 0.3095], ["O", 0.7045, 0.8908, 0.3957], ["O", 0.9461, 0.1335, 0.7399], ["Si", 0.009, 0.887, 0.3232], ["O", 0.8679, 0.6561, 0.5741], ["Si", 0.1596, 0.1529, 0.8212], ["O", 0.9643, 0.6729, 0.7586], ["O", 0.0493, 0.859, 0.2691], ["O", 0.444, 0.556, 0.6389], ["Si", 0.6982, 0.364, 0.3092], ["Er", 0.5997, 0.7247, 0.4468], ["O", 0.1396, 0.0918, 0.586], ["Er", 0.6072, 0.1564, 0.4324], ["Er", 0.3099, 0.9387, 0.5009], ["Er", 0.2942, 0.8794, 0.3719], ["Er", 0.4338, 0.8018, 0.7923], ["O", 0.3238, 0.1468, 0.5172], ["O", 0.0619, 0.4177, 0.7151], ["O", 0.1149, 0.0562, 0.3332], ["O", 0.9521, 0.9774, 0.6727], ["O", 0.358, 0.8273, 0.5572], ["O", 0.1503, 0.6901, 0.277], ["O", 0.4974, 0.0015, 0.667], ["O", 0.2671, 0.315, 0.7051], ["O", 0.7194, 0.0345, 0.3112], ["Er", 0.9744, 0.3027, 0.7874], ["Si", 0.19, 0.8453, 0.2606], ["O", 0.634, 0.3295, 0.3652], ["O", 0.8052, 0.9869, 0.8992], ["Si", 0.9247, 0.4217, 0.6908], ["O", 0.2793, 0.3112, 0.3209], ["Si", 0.2184, 0.6283, 0.4324], ["O", 0.7106, 0.6868, 0.6641], ["O", 0.0449, 0.7878, 0.3606], ["Er", 0.9701, 0.7586, 0.446], ["Si", 0.6846, 0.4488, 0.4094], ["Si", 0.3209, 0.4619, 0.5979], ["O", 0.5672, 0.6096, 0.244], ["O", 0.0855, 0.9054, 0.5101], ["O", 0.2066, 0.1131, 0.7681], ["O", 0.789, 0.5347, 0.3073], ["O", 0.109, 0.7776, 0.8332], ["O", 0.7218, 0.1195, 0.5853], ["O", 0.4505, 0.3402, 0.7764], ["O", 0.5173, 0.0137, 0.8075], ["O", 0.517, 0.9637, 0.3757], ["O", 0.94, 0.5622, 0.6682], ["O", 0.1811, 0.3984, 0.629], ["O", 0.4615, 0.7738, 0.7165], ["Si", 0.5599, 0.898, 0.6791], ["Si", 0.1278, 0.2139, 0.3445], ["O", 0.6061, 0.3506, 0.4535], ["O", 0.8192, 0.2751, 0.4709], ["O", 0.9878, 0.5007, 0.8146], ["O", 0.3847, 0.1237, 0.6088], ["Si", 0.0346, 0.0037, 0.5401], ["O", 0.5805, 0.8284, 0.6284], ["O", 0.7019, 0.9078, 0.4896], ["Er", 0.1916, 0.1205, 0.4476], ["O", 0.5282, 0.6914, 0.819], ["O", 0.36, 0.349, 0.5768], ["O", 0.3148, 0.5736, 0.5609], ["O", 0.302, 0.1981, 0.8547], ["O", 0.5692, 0.2884, 0.2741], ["O", 0.8815, 0.8958, 0.5625], ["Si", 0.8376, 0.1859, 0.332], ["O", 0.712, 0.9703, 0.7047], ["O", 0.6032, 0.0825, 0.8964], ["O", 0.1952, 0.6404, 0.3744], ["O", 0.8083, 0.1782, 0.3891], ["Si", 0.6177, 0.91, 0.3504], ["O", 0.413, 0.1759, 0.7017], ["O", 0.8515, 0.849, 0.7518], ["O", 0.9971, 0.223, 0.3189], ["O", 0.6386, 0.2654, 0.6412], ["Er", 0.9091, 0.7387, 0.6899], ["O", 0.1136, 0.2251, 0.4022], ["O", 0.8315, 0.398, 0.5748], ["Si", 0.0826, 0.6609, 0.7935], ["O", 0.8482, 0.8408, 0.3231], ["O", 0.7732, 0.7004, 0.4892], ["O", 0.8637, 0.5056, 0.4125], ["Si", 0.9307, 0.5559, 0.5578], ["O", 0.741, 0.7352, 0.8767], ["O", 0.0803, 0.4805, 0.4497], ["O", 0.9217, 0.5519, 0.4986], ["Si", 0.4515, 0.3178, 0.8354], ["O", 0.5429, 0.7579, 0.3251], ["Er", 0.93, 0.8062, 0.8194], ["O", 0.3733, 0.658, 0.446], ["H", 0.5101, 0.6533, 0.2408], ["H", 0.2053, 0.1577, 0.1966], ["H", 0.2611, 0.9768, 0.1975], ["H", 0.5843, 0.5865, 0.2119], ["H", 0.7562, 0.0393, 0.8968], ["H", 0.7416, 0.8202, 0.8896], ["H", 0.8904, 0.0299, 0.8795], ["H", 0.5962, 0.1332, 0.9238]]}, "definitions": "The barrier for holes is the channel's valence edge less the insulator's, and that for electrons is the insulator's conduction edge less the channel's. By our own rule, the glass's valence edge passes over one filled level for every 20 anions, which in oxides usually puts it 0.2 to 0.7 eV under the highest, and with nitrogen can put it further. Its conduction edge passes over up to as many empty levels that are spread over fewer than ten atoms.", "run_times": ["r²SCAN and HSE06 on the channel in our DFT code, 2 runs (3 to 12 atoms): 8 to 30 s each on 16 vCPUs (AMD EPYC, Intel Xeon).", "melt, quench and vibrations of the glass with PET-MAD, 6 runs (112 atoms): 2,034 to 2,403 s each on 4 vCPUs (AMD EPYC).", "r²SCAN relaxation of the glass in our DFT code, 6 runs (112 atoms): 150 to 847 s each on 16 vCPUs (AMD EPYC, Intel Xeon).", "levels of the glass in our DFT code, once with HSE06 and twice with dielectric-dependent PBE0, 6 runs (112 atoms): 226 to 433 s each on 16 vCPUs (AMD EPYC).", "melt and quench of the film with PET-MAD, 16 runs (138 atoms): 1,962 to 2,757 s each on 4 vCPUs (AMD EPYC).", "relaxation of the sheet on the film with PET-MAD and D3, 16 runs (174 atoms): 314 to 803 s each on 4 vCPUs (AMD EPYC, Intel Xeon).", "r²SCAN+rVV10 relaxation of the stack in our DFT code, 16 runs (174 atoms): 73 to 427 s each on 16 vCPUs (AMD EPYC, Intel Xeon)."]}